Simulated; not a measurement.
{"formula": "Ba4RhO6", "space_group": "I4/mmm", "property": "band gap", "method": {"name": "HSE06, without phonons or spin–orbit coupling", "program": "dft", "known_error": "In our tests HSE06 and r²SCAN disagreed on which magnets are half-metals, as on Co₂MnSi and Co₂FeSi, and we have no test of one spin's gap against measurement."}, "notes": ["HSE06 exaggerates a metal's splitting of the spins, and can make a half-metal of one that really has no such gap, or no moments.", "The calculation keeps the crystal's symmetry, so it could miss a gap that needs orbitals or charges to order, or atoms to pair.", "Spin–orbit coupling, which is left out, can open a gap in a partly filled 4d or 5d shell.", "An atomic sphere holds only a third to three quarters of a 4d or 5d ion's spin.", "The remaining notes are on the crystal's structure and ground state.", "Without a U, r²SCAN can turn an insulating oxide or halide with moments into a metal.", "r²SCAN can give a metal moments that are too large, or that the real one lacks, and can choose the wrong order."], "caution": "The crystal's structure or ground state is in some doubt; see the notes after the results.", "structure": {"cell": {"a": 3.984, "c": 24.274}, "sites": [["Ba", "4e", 0, 0, 0.1941], ["Ba", "4e", 0, 0, 0.4203], ["Rh", "2a", 0, 0, 0], ["O", "4c", 0, 0.5, 0], ["O", "4e", 0, 0, 0.0847], ["O", "4e", 0, 0, 0.3051]], "relaxed_in": "r²SCAN", "starting_structure": "a calculated one, made by putting other elements into a structure from the Materials Project or the Crystallography Open Database and relaxing it with the learned potential PET-OMat"}, "values": {"band_gap_eV": 0.0, "gap_of_one_spin_eV": 0.66, "sizes_of_the_largest_moments_within_atomic_spheres_μB": {"Rh": 0.49, "O": 0.16}}, "ground_state": {"method": "r²SCAN", "program": "dft", "energy_above_hull_meV_per_atom": 15, "band_gap_eV": 0.0, "magnetic_order": "ferromagnetic", "kind_of_order_is_decided_in_this_method": false}, "notes_on_the_results": {"notes": ["It is a half-metal in HSE06: the majority spin has a gap of 0.66 eV, with the Fermi level about 0.4 eV above the gap's lower edge.", "In r²SCAN it isn't a half-metal.", "The remaining notes are on the crystal's structure and ground state.", "The crystal lies 15 meV per atom above another structure of this formula, one built by analogy with a form of Sr₄RhO₆, in space group R-3c.", "The magnetic order is undecided, since the lowest states are too close to rank with confidence.", "The ground state leaves out spin–orbit coupling, which is strong on Rh, and can change or remove the moments, and with them the order and any gap."]}, "run_times": {"this_property": ["HSE06 single point with band energies (11 atoms, 147 k-points, bands at 6 k-points, spin-polarised): 55 s on 16 vCPUs (Intel Xeon 6975P-C).", "PBEsol+U single point (11 atoms, 25 k-points, spin-polarised): 5 s on 4 vCPUs (Intel Xeon 6975P-C).", "HSE06 single point (11 atoms, 147 k-points, spin-polarised): 2.5 min on 16 vCPUs (AMD EPYC).", "Together these used 54 vCPU-minutes."]}}